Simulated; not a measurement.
{"formula": "ScMgCu4In2", "space_group": "P4/mmm", "property": "plasma frequency and Fermi velocity", "method": {"name": "r²SCAN", "program": "The DFT code and BoltzTraP2 26.3.1", "known_error": "In our tests on 28 metals, its plasma frequencies missed the measured ones by 13% in the median and were mostly too high, most of all in the magnets Fe and FeSn, at 1.7 and 2.6 times the measured."}, "notes": ["BoltzTraP2 interpolated the bands from 390 irreducible k-points. The sums over the Fermi surface are at 300 K, without spin–orbit coupling. The plasma frequency is Drude's, unscreened. All electrons are taken to have one mean free path λ, which isn't calculated. Correlations that make electrons heavier are left out."], "structure": {"cell": {"a": 4.488, "c": 6.327}, "sites": [["Sc", "1a", 0, 0, 0], ["Mg", "1d", 0.5, 0.5, 0.5], ["Cu", "4i", 0, 0.5, 0.2504], ["In", "1b", 0, 0, 0.5], ["In", "1c", 0.5, 0.5, 0]], "relaxed_in": "r²SCAN", "starting_structure": "a calculated one from the Open Quantum Materials Database"}, "values": {"plasma_frequency_eV": 4.74, "rms_fermi_velocity_1e5_m_per_s": 7.11, "resistivity_times_mean_free_path_1e-16_ohm_m2": 16.9, "lowest_plasma_frequency_eV": 4.2, "highest_plasma_frequency_eV": 4.99, "resistivity_times_mean_free_path_along_best_axis_1e-16_ohm_m2": 15.7, "resistivity_times_mean_free_path_along_worst_axis_1e-16_ohm_m2": 19.8}, "ground_state": {"method": "r²SCAN", "program": "dft", "energy_above_hull_meV_per_atom": 61, "magnetic_order": "none"}, "notes_on_the_results": {"notes": ["The plasma frequency is 4.99 eV in the ab plane and 4.20 along c, with a root mean square of 4.74. On their own k-mesh, these sums have 0.27 states per eV and atom at the Fermi level.", "The resistivity times λ is 15.7 × 10⁻¹⁶ Ω m² in the ab plane and 19.8 along c, with a harmonic mean of 16.9."]}, "run_times": {"this_property": ["r²SCAN single point with band energies, 2 runs (8 atoms, 360 k-points): 17 s (bands at 72 k-points) and 19 s (bands at 168 k-points) on 4 vCPUs (AMD EPYC).", "r²SCAN single point with band energies, 3 runs (8 atoms, 360 k-points): from 9 s (bands at 390 k-points) to 13 s (bands at 320 k-points) on 16 vCPUs (AMD EPYC), summing to 35 s.", "BoltzTraP2, band interpolation and Boltzmann transport, 3 runs (8 atoms, 6 bands): from 9 s (72 irreducible k-points) to 11 s (168 irreducible k-points) on 4 vCPUs (AMD EPYC), summing to 29 s.", "Together these used 14 vCPU-minutes."]}}